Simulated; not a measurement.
{"formula": "AgGaSiSe4", "space_group": "I-4", "property": "point defect", "of": {"defect": "P on Si's site"}, "method": {"name": "r²SCAN+rVV10 supercell at one k-point, searched from several starting structures in PBEsol, corrected for its size, and set against HSE06's band edges", "program": "VASP 6.6.1, with our DFT code for the band edges and the permittivity, and pydefect 0.10.1 for the correction"}, "notes": ["Charges from +1 to −1 were calculated, in a supercell of 56 atoms whose images lie 11.5 Å apart. There, at one mean-value k-point, away from Γ, VASP relaxed nine defect structures with PBEsol, and then, with r²SCAN+rVV10, the best at each charge that the defect held. A relaxation stops, often at its first step in the second functional, once it is predicted to gain under 4 meV more in the first or 8 meV in the second, and that gain is counted. One that runs out of steps may have up to 50 meV left. The size correction (after Kumagai and Oba) uses a static permittivity of 9.3 to 10.0 by axis.", "The remaining notes are on the crystal's structure and ground state.", "r²SCAN+rVV10 puts Cu's and Ag's filled d levels too high, so such a compound's gap is typically 0.6 to 1.1 eV too narrow, and can close."], "caution": "Some of these results are doubtful; see the notes after them.", "values": {"host_band_gap_eV": 2.64, "stable_charges": [1, 0, -1], "transition_levels": [{"charges": "+1/0", "above_valence_band_eV": 1.58, "below_conduction_band_eV": 1.06}, {"charges": "0/-1", "above_valence_band_eV": 1.78, "below_conduction_band_eV": 0.86}], "formation_energy_with_fermi_level_at_valence_band_top_eV": {"+1": -0.47, "0": 1.11, "-1": 2.9}, "formation_energy_with_fermi_level_in_mid_gap_eV": 0.86, "growth_for_these_energies": {"favours_the_defect": "most", "chemical_potentials_from_elements_at_0_K_eV": {"P": -0.37, "Si": -1.57}, "in_equilibrium_with": ["solid AgGaSe₂ from the Materials Project", "solid AgGaP₂Se₆ from the Materials Project"]}, "unpaired_electrons": {"+1": 0, "0": 1, "-1": 0}, "capture_of_a_carrier": {"charge_before": 0, "captures": "hole", "zero_phonon_line_eV": 1.58, "relaxation_energy_eV": 0.49, "mean_phonon_energy_meV": 20, "huang_rhys_factor": 24.7, "classical_barrier_to_nonradiative_capture_eV": 0.6, "emission_peak_if_radiative_eV": 1.09, "emission_width_at_300_K_eV": 0.39}}, "structure": {"cell": {"a": 5.749, "c": 10.253}, "sites": [["Ag", "2a", 0, 0, 0], ["Ga", "2c", 0, 0.5, 0.25], ["Si", "2b", 0, 0, 0.5], ["Se", "8g", 0.2146, 0.2336, 0.6346]], "relaxed_in": "r²SCAN+rVV10", "starting_structure": "a guess, made by putting other elements into a structure that a learned potential had relaxed, and scaling its cell"}, "ground_state": {"method": "r²SCAN+rVV10", "program": "our DFT code", "energy_above_hull_meV_per_atom": 0, "magnetic_order": "none"}, "notes_on_the_results": {"notes": ["Aligned by the mean electrostatic potential, HSE06's valence-band top lies 0.38 eV below r²SCAN+rVV10's, and its conduction-band bottom 0.24 eV above r²SCAN+rVV10's, whose gap is 2.02 eV with the supercell's settings. Unless it is said below, a deep level stays put while those edges move, so its depth changes by that edge's shift.", "At a charge of +1, it has 4 Se at 2.26 Å, where Si had 4 Se at 2.29 Å. At a charge of 0, with one unpaired electron and 78% of the atoms' spin on three Se and one P, it has 4 Se at 2.31 to 2.45 Å, where Si had 4 Se at 2.29 Å. At a charge of −1, it has 4 Se at 2.35 to 2.64 Å, where Si had 4 Se at 2.29 Å, and lies 0.3 Å off the site.", "At a charge of 0 the defect can capture a hole from the valence-band top, which frees 1.58 eV. The atoms then move, by 4.1 amu^½ Å in mass-weighted distance, and give 0.49 eV to phonons, so the emission peaks at 1.09 eV. Of that relaxation, 0.04 eV is the correction for the cell's size, mostly for the ions' polarisation beyond it. The motion and its forces are only those within the cell. By the forces that set off that motion, the phonons' mean energy is 20 meV, and so the Huang–Rhys factor is 25. That makes the band 0.23 eV wide at half its height in the cold, and 0.39 eV at 300 K. The two states' parabolas cross 0.60 eV up, which is the classical barrier to capture without light. Any error in HSE06's gap passes into these energies. Stiff modes rule the phonons' mean energy, so the Huang–Rhys factor is a lower bound. In our tests in GaN, this method's emission peaks were 0.15 to 0.9 eV too low.", "With the Fermi level less than 0.47 eV above the valence-band top its energy is below zero, so it would form until it had pushed the Fermi level back.", "The charge 0 is stable by only 0.10 eV, which is within this method's error, so it may not be stable at all. Only the nearest neighbours are listed, so longer bonds may be left out. HSE06 often makes so wide a gap too narrow, by a few tenths of an eV or, in the widest, by over 2 eV, so levels may lie further from one edge or both than is given, and one just inside the true gap may be missed. The edges' error also passes into the formation energies of charged states, and of those with a shallow or localised carrier."], "on_the_method": {"known_error": "Twenty donors' levels were 0.15 eV from measured ones on average, but the seven deeper than 0.1 eV were 0.4 off and the worst 1.4; formation energies were 0.5 eV off for Schottky and Frenkel pairs, nearly all in halides, and a like calculation of neutral oxygen vacancies was 0.8 eV off."}}, "run_times": {"this_property": ["Our DFT code, r²SCAN single point, 2 runs (7 atoms): 9 s (4×4×4 k-mesh) and 13 s (245 k-points) on 4 vCPUs (AMD EPYC).", "Our DFT code, r²SCAN single point with band energies, 2 runs (7 atoms, 4×4×4 k-mesh): 8 s (bands at 13 k-points) and 14 s (bands at 63 k-points) on 4 vCPUs (AMD EPYC).", "Our DFT code, HSE06 single point with band energies (7 atoms, 4×4×4 k-mesh, bands at 3 k-points): 2.2 min on 16 vCPUs (Intel Xeon).", "Our DFT code, r²SCAN single point with band energies (7 atoms, 5×5×5 k-mesh, bands at 4 k-points): 14 s on 4 vCPUs (Intel Xeon).", "Our DFT code, r²SCAN DFPT Γ-point phonons, permittivity and Born charges with their ground state (7 atoms, 5×5×5 k-mesh, further k-points of its own for the field's response): 51 s on 16 vCPUs (Intel Xeon).", "pydefect, finite-size charge corrections, 10 runs: 2 to 3 s each on 4 vCPUs, summing to 22 s.", "Its runs, timed or not, include those on the perfect crystal, and any on an element, but not those behind its hull of competing phases."]}}